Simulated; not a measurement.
{"formula": "La3CoSi3", "space_group": "C2/m", "property": "electric field gradients and quadrupole couplings", "method": {"name": "r²SCAN", "program": "dft", "known_error": "In our tests on 74 crystals, none a known magnet or with a U, 83 quadrupole couplings lay typically 10% from the measured ones, but small ones can be far off, and in four salts with nearly degenerate d orbitals Fe's Mössbauer splittings were mostly 1.6 to 3 times too large."}, "notes": ["The gradients are for atoms at rest. Vzz is the tensor's principal value of largest size. A coupling is the size of eQVzz/h, for the isotope's tabulated quadrupole moment Q (Stone, IAEA, INDC(NDS)-0833, 2021). A site's number counts its element's sites in the structure's order.", "The gradients are those of the magnetic state, whose order, uneven filling of the orbitals or slight distortion can give a site a gradient or an asymmetry that the structure's symmetry forbids. Where it makes a site's atoms differ, the largest is given. An NQR line leaves out the hyperfine field of that order, which would split it.", "The remaining notes are on the crystal's structure and ground state.", "r²SCAN puts the magnetic metals Cr, Fe and Co too low in energy beside many of their compounds, so one that has been made can seem unstable, most of all where that element is among its competing phases.", "r²SCAN can give a metal moments that are too large, or that the real one lacks, and can choose the wrong order."], "caution": "Some of these results are doubtful; see the notes after them.", "structure": {"cell": {"a": 11.485, "b": 4.335, "c": 14.144, "beta": 111.78}, "sites": [["La", "4i", 0.0285, 0, 0.3862], ["La", "4i", 0.1055, 0, 0.9202], ["La", "4i", 0.2499, 0, 0.2262], ["Co", "4i", 0.2634, 0, 0.5902], ["Si", "4i", 0.3287, 0, 0.4528], ["Si", "4i", 0.4017, 0, 0.9234], ["Si", "4i", 0.4365, 0, 0.757]], "relaxed_in": "r²SCAN", "starting_structure": "a guess, made by putting other elements into a known structure and scaling its cell"}, "values": {"sites": {"La1": {"Vzz_1e21_V_per_m2": 9.51, "asymmetry": 0.01, "isotope": "139La", "quadrupole_coupling_size_MHz": 47.4, "highest_NQR_line_MHz": 10.2}, "La2": {"Vzz_1e21_V_per_m2": -2.97, "asymmetry": 0.19, "isotope": "139La", "quadrupole_coupling_size_MHz": 14.8, "highest_NQR_line_MHz": 3.16}, "La3": {"Vzz_1e21_V_per_m2": -4.85, "asymmetry": 0.42, "isotope": "139La", "quadrupole_coupling_size_MHz": 24.2, "highest_NQR_line_MHz": 5.08}, "Co": {"Vzz_1e21_V_per_m2": -5.05, "asymmetry": 0.47, "Vzz_axis": "at 79° to its shortest bond (to Si)", "isotope": "59Co", "quadrupole_coupling_size_MHz": 51.3, "highest_NQR_line_MHz": 10.7}, "Si1": {"Vzz_1e21_V_per_m2": 3.05, "asymmetry": 0.31}, "Si2": {"Vzz_1e21_V_per_m2": -2.97, "asymmetry": 0.82}, "Si3": {"Vzz_1e21_V_per_m2": 3.19, "asymmetry": 0.23}}}, "ground_state": {"method": "r²SCAN", "program": "dft", "energy_above_hull_meV_per_atom": 64, "magnetic_order": "antiferromagnetic"}, "notes_on_the_results": {"notes": ["At La1, La2, La3, Si1, Si2 and Si3, a coarser mesh of k-points may change the gradient by up to a quarter, or by 0.04 × 10²¹ V/m² where it is small.", "Where the asymmetry is near 1, Vzz's sign and axis say little."]}, "run_times": {"this_property": ["r²SCAN single point with electric field gradients, 3 runs (28 atoms, spin-polarised): from 91 s to 8.0 min (both of those: 80 k-points) on 16 vCPUs (AMD EPYC), summing to 12 min.", "r²SCAN single point (28 atoms, 144 k-points, spin-polarised): 4.5 min on 16 vCPUs (AMD EPYC).", "Together these used 4.5 vCPU-hours."]}}